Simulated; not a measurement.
{"formula": "C10H2Cl4F3NO2", "space_group": "P-1", "property": "effective masses", "method": {"name": "r²SCAN+rVV10 without spin–orbit coupling or phonons, as the bare bands' conductivity masses, averaged over each edge's carriers at 300 K", "program": "The DFT code and BoltzTraP2 26.3.1"}, "notes": ["A carrier's mass is the harmonic mean over directions.", "The distance to the next band is the least at one k-point, among the states within 0.1 eV of the edge.", "A density-of-states mass gives the effective density of states at 300 K, and can lie under the conductivity mass where a band isn't parabolic.", "Values are capped at 50 mₑ. A heavier mass is only rough, and the interpolation's noise can make it far too light.", "Coordinates of k are in the reciprocal axes of the conventional cell.", "The remaining notes are on the crystal's structure and ground state.", "In a crystal of molecules, the gap in r²SCAN+rVV10 was typically 35 to 45% narrower than by G₀W₀ in our tests."], "values": {"electron_mass_mₑ": 20, "electron_masses_by_direction_mₑ": {"at 6° from a": 11, "at 15° from the normal to the ab plane": 22, "at 3° from the normal to the ac plane": "over 50"}, "electron_density_of_states_mass_mₑ": 11, "effective_density_of_conduction_states_at_300_K_per_cm3": 8.7e+20, "conduction_bottom_at": "zone-boundary point k = (0.5, 0, 0)", "distance_to_the_next_conduction_band_eV": 0.0, "hole_mass_mₑ": 6.3, "hole_masses_by_direction_mₑ": {"at 9° from [10−1]": 2.7, "at 21° from [1−10]": 16, "at 27° from [111]": 26}, "hole_density_of_states_mass_mₑ": 7.6, "effective_density_of_valence_states_at_300_K_per_cm3": 5.3e+20, "valence_top_at": "zone-boundary point k = (−0.5, 0.5, 0.5)", "distance_to_the_next_valence_band_eV": 0.0}, "structure": {"cell": {"a": 4.789, "b": 10.842, "c": 12.069, "alpha": 102.31, "beta": 102.35, "gamma": 92.72}, "sites": [["C", "2i", 0.0611, 0.4926, 0.2107], ["C", "2i", 0.0752, 0.3813, 0.6315], ["C", "2i", 0.0686, 0.386, 0.1253], ["C", "2i", 0.0909, 0.7266, 0.875], ["C", "2i", 0.105, 0.51, 0.7079], ["C", "2i", 0.1052, 0.9196, 0.3453], ["C", "2i", 0.2206, 0.6206, 0.239], ["C", "2i", 0.2431, 0.7308, 0.7884], ["C", "2i", 0.2434, 0.8159, 0.3976], ["C", "2i", 0.2555, 0.6205, 0.7045], ["H", "2i", 0.2094, 0.8282, 0.4856], ["H", "2i", 0.4723, 0.8256, 0.401], ["O", "2i", 0.1896, 0.341, 0.5527], ["O", "2i", 0.4046, 0.6596, 0.197], ["N", "2i", 0.122, 0.6909, 0.3323], ["Cl", "2i", 0.1034, 0.8581, 0.9823], ["Cl", "2i", 0.2632, 0.3888, 0.0222], ["Cl", "2i", 0.4212, 0.87, 0.7864], ["Cl", "2i", 0.4536, 0.6249, 0.6032], ["F", "2i", 0.1459, 0.916, 0.2383], ["F", "2i", 0.1801, 0.0877, 0.663], ["F", "2i", 0.2173, 0.0343, 0.4129]], "relaxed_in": "r²SCAN+rVV10", "starting_structure": "a measured one from the Crystallography Open Database"}, "ground_state": {"method": "r²SCAN+rVV10", "program": "dft", "energy_above_hull_meV_per_atom": 145, "magnetic_order": "none"}, "notes_on_the_results": {"notes": ["Electrons, whose edge lies at the zone-boundary point k = (0.5, 0, 0): 11.2 mₑ at 6° from a, 22.5 at 15° from the normal to the ab plane and 56 at 3° from the normal to the ac plane, with a harmonic mean of 19.8. Their density-of-states mass, with all bands and valleys, is 10.6 mₑ. At the edge's own wavevector, the next band lies 0.08 eV higher. Among the states within 0.1 eV of the edge, that vertical distance falls to zero."], "on_the_method": {"known_error": "We have no test on crystals of molecules or on bands as narrow as its electrons' and holes', whose masses depend strongly on the functional, and whose real carriers often hop as small polarons."}}, "run_times": {"this_property": ["r²SCAN+rVV10 single point with band energies, 6 runs (44 atoms, 20 k-points): from 6 s (bands at 1 k-point) to 2.1 min (bands at 320 k-points) on 16 vCPUs, summing to 5.9 min.", "BoltzTraP2, band interpolation and Boltzmann transport (44 atoms, 8 bands, 498 irreducible k-points): 6 s on 4 vCPUs (AMD EPYC).", "Together these used 95 vCPU-minutes."]}}